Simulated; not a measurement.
{"series": "C–C pairs in conductors", "what_changes": "the host", "about": "These values are gathered from the members' own records, and the series may have further members that aren't given here. A pair of members is compared in the methods that have both. The methods disagree on it if two put it in opposite orders, each by more than any stated margin, and it's otherwise too close to tell if one is within that margin. Signs are counted likewise. A percentage is null where the mean size is within the margin. Agreement between methods doesn't show that they're right.", "quantities": [{"quantity": "the greatest binding energy among the forms calculated, positive where the two attract, in eV", "methods_and_checks": [{"for": ["Cu, with C (between the sites)", "CuAl₂, with C (between the sites)", "Ir, with C (between the sites)", "Mo, with C (between the sites)", "NiAl, with C (off-centre in a vacancy of Ni)", "NiSi, with C (off-centre in a vacancy of Ni)", "Rh, with C (between the sites)", "Ru, with C (between the sites)", "RuAl, with C (between the sites)"], "about": "Plane-wave PAW DFT in VASP 6.6.1, at 0 K and with no zero-point energy, in one periodic supercell of the ideal crystal. The learned potential PET-MAD proposed starts, and r²SCAN relaxed them. PBEsol and RPBE are single points on those structures, scaled to each one's own volume, and might themselves prefer others. All three share r²SCAN's corrections for a denser k-mesh and for elastic images. Against five measured pairs of substitutional metals in Cu and Ag, r²SCAN's mean error is 0.03 eV (29%), and it missed our mark on their differences, so close members may be out of order. It binds six measured pairs with interstitial guests in Nb and Ta 8 to 80% too weakly, which met our mark for two interstitials, and missed it for an interstitial with a substitutional guest. Compounds haven't been checked. In three tests in Al and Cu, a larger cell moved r²SCAN's values by 0.001 to 0.08 eV (2 to 60%)."}, {"for": ["fcc-Co, with C (between the sites)"], "about": "Plane-wave PAW DFT in VASP 6.6.1, at 0 K and with no zero-point energy, in one periodic supercell of the ideal crystal. The learned potential PET-MAD proposed starts, and r²SCAN relaxed them. PBEsol and RPBE are single points on those structures, scaled to each one's own volume, and might themselves prefer others. All three share r²SCAN's corrections for a denser k-mesh and for elastic images. Against five measured pairs of substitutional metals in Cu and Ag, r²SCAN's mean error is 0.03 eV (29%), and it missed our mark on their differences, so close members may be out of order. It binds six measured pairs with interstitial guests in Nb and Ta 8 to 80% too weakly, which met our mark for two interstitials, and missed it for an interstitial with a substitutional guest. Compounds haven't been checked. In three tests in Al and Cu, a larger cell moved r²SCAN's values by 0.001 to 0.08 eV (2 to 60%). r²SCAN overstates cobalt's moment, which may shift these energies. In this host it often binds close pairs with C or N far more strongly than the other two methods, by enough to change the sign."}], "members": [{"member": "Cu, with C (between the sites)", "note": "r²SCAN's are 3.79 Å apart. Its own record lists doubts.", "r²SCAN": 0.137, "PBEsol": 0.119, "RPBE": 0.125}, {"member": "CuAl₂, with C (between the sites)", "note": "r²SCAN's are 3.21 Å apart. Its own record lists doubts.", "r²SCAN": 0.517, "PBEsol": 0.507, "RPBE": 0.402}, {"member": "Ir, with C (between the sites)", "note": "r²SCAN's are 4.71 Å apart. Its own record lists doubts.", "r²SCAN": -0.038, "PBEsol": -0.037, "RPBE": -0.034}, {"member": "Mo, with C (between the sites)", "note": "r²SCAN's are 2.86 Å apart. Its own record lists doubts.", "r²SCAN": 0.365, "PBEsol": 0.374, "RPBE": 0.326}, {"member": "NiAl, with C (off-centre in a vacancy of Ni)", "note": "r²SCAN's are 1.39 Å apart. Its own record lists doubts.", "r²SCAN": 1.523, "PBEsol": 1.502, "RPBE": 1.4}, {"member": "NiSi, with C (off-centre in a vacancy of Ni)", "note": "r²SCAN's are 1.56 Å apart. Its own record lists doubts.", "r²SCAN": 1.269, "PBEsol": 1.348, "RPBE": 1.236}, {"member": "Rh, with C (between the sites)", "note": "r²SCAN's are 4.67 Å apart.", "r²SCAN": -0.029, "PBEsol": -0.031, "RPBE": -0.02}, {"member": "Ru, with C (between the sites)", "note": "r²SCAN's are 4.28 Å apart. Its own record lists doubts.", "r²SCAN": 0.031, "PBEsol": 0.027, "RPBE": 0.043}, {"member": "RuAl, with C (between the sites)", "note": "r²SCAN's are 5.24 Å apart.", "r²SCAN": -0.052, "PBEsol": -0.045, "RPBE": -0.039}, {"member": "fcc-Co, with C (between the sites)", "note": "r²SCAN's are 3.72 Å apart. Its own record lists doubts.", "r²SCAN": 0.158, "PBEsol": -0.041, "RPBE": -0.026}], "agreement": {"margin": 0.02, "all methods": {"on_each_member's_sign": {"agree": 8, "disagree": 1, "too_close_to_tell": 1}, "on_each_pair's_order": {"agree": 37, "disagree": 2, "too_close_to_tell": 6}}, "PBEsol against r²SCAN": {"on_each_member's_sign": {"agree": 9, "disagree": 1}, "on_each_pair's_order": {"agree": 37, "disagree": 2, "too_close_to_tell": 6}, "mean_difference": -0.0158, "mean_absolute_difference_as_percent_of_the_mean_size": 8.5, "mean_absolute_difference_in_changes_between_members_as_percent_of_their_mean_size": 10.6}, "RPBE against r²SCAN": {"on_each_member's_sign": {"agree": 8, "disagree": 1, "too_close_to_tell": 1}, "on_each_pair's_order": {"agree": 37, "disagree": 2, "too_close_to_tell": 6}, "mean_difference": -0.0468, "mean_absolute_difference_as_percent_of_the_mean_size": 13.2, "mean_absolute_difference_in_changes_between_members_as_percent_of_their_mean_size": 12.9}}}, {"quantity": "the binding energy of the closest form calculated (r²SCAN's lowest of any within 0.15 Å of the least distance), positive where the two attract, in eV", "methods_and_checks": [{"for": ["Cu, with C (between the sites)", "CuAl₂, with C (between the sites)", "Ir, with C (between the sites)", "Mo, with C (between the sites)", "NiAl, with C (off-centre in a vacancy of Ni)", "NiSi, with C (off-centre in a vacancy of Ni)", "Rh, with C (between the sites)", "Ru, with C (between the sites)", "RuAl, with C (between the sites)"], "about": "Plane-wave PAW DFT in VASP 6.6.1, at 0 K and with no zero-point energy, in one periodic supercell of the ideal crystal. The learned potential PET-MAD proposed starts, and r²SCAN relaxed them. PBEsol and RPBE are single points on those structures, scaled to each one's own volume, and might themselves prefer others. All three share r²SCAN's corrections for a denser k-mesh and for elastic images. Against five measured pairs of substitutional metals in Cu and Ag, r²SCAN's mean error is 0.03 eV (29%), and it missed our mark on their differences, so close members may be out of order. It binds six measured pairs with interstitial guests in Nb and Ta 8 to 80% too weakly, which met our mark for two interstitials, and missed it for an interstitial with a substitutional guest. Compounds haven't been checked. In three tests in Al and Cu, a larger cell moved r²SCAN's values by 0.001 to 0.08 eV (2 to 60%)."}, {"for": ["fcc-Co, with C (between the sites)"], "about": "Plane-wave PAW DFT in VASP 6.6.1, at 0 K and with no zero-point energy, in one periodic supercell of the ideal crystal. The learned potential PET-MAD proposed starts, and r²SCAN relaxed them. PBEsol and RPBE are single points on those structures, scaled to each one's own volume, and might themselves prefer others. All three share r²SCAN's corrections for a denser k-mesh and for elastic images. Against five measured pairs of substitutional metals in Cu and Ag, r²SCAN's mean error is 0.03 eV (29%), and it missed our mark on their differences, so close members may be out of order. It binds six measured pairs with interstitial guests in Nb and Ta 8 to 80% too weakly, which met our mark for two interstitials, and missed it for an interstitial with a substitutional guest. Compounds haven't been checked. In three tests in Al and Cu, a larger cell moved r²SCAN's values by 0.001 to 0.08 eV (2 to 60%). r²SCAN overstates cobalt's moment, which may shift these energies. In this host it often binds close pairs with C or N far more strongly than the other two methods, by enough to change the sign."}], "members": [{"member": "Cu, with C (between the sites)", "note": "r²SCAN's are 1.34 Å apart. Its own record lists doubts.", "r²SCAN": -0.197, "PBEsol": -0.311, "RPBE": 0.026}, {"member": "CuAl₂, with C (between the sites)", "note": "r²SCAN's are 3.21 Å apart. Its own record lists doubts.", "r²SCAN": 0.517, "PBEsol": 0.507, "RPBE": 0.402}, {"member": "Ir, with C (between the sites)", "note": "r²SCAN's are 2.85 Å apart. Its own record lists doubts.", "r²SCAN": -0.203, "PBEsol": -0.21, "RPBE": -0.21}, {"member": "Mo, with C (between the sites)", "note": "r²SCAN's are 1.48 Å apart. Its own record lists doubts.", "r²SCAN": -1.724, "PBEsol": -1.753, "RPBE": -1.695}, {"member": "NiAl, with C (off-centre in a vacancy of Ni)", "note": "r²SCAN's are 1.39 Å apart. Its own record lists doubts.", "r²SCAN": 1.523, "PBEsol": 1.502, "RPBE": 1.4}, {"member": "NiSi, with C (off-centre in a vacancy of Ni)", "note": "r²SCAN's are 1.56 Å apart. Its own record lists doubts.", "r²SCAN": 1.269, "PBEsol": 1.348, "RPBE": 1.236}, {"member": "Rh, with C (between the sites)", "note": "r²SCAN's are 2.88 Å apart.", "r²SCAN": -0.187, "PBEsol": -0.203, "RPBE": -0.181}, {"member": "Ru, with C (between the sites)", "note": "r²SCAN's are 2.45 Å apart. Its own record lists doubts.", "r²SCAN": -0.489, "PBEsol": -0.475, "RPBE": -0.461}, {"member": "RuAl, with C (between the sites)", "note": "r²SCAN's are 1.51 Å apart.", "r²SCAN": -0.384, "PBEsol": -0.336, "RPBE": -0.395}, {"member": "fcc-Co, with C (between the sites)", "note": "r²SCAN's are 2.68 Å apart. Its own record lists doubts.", "r²SCAN": 0.137, "PBEsol": -0.156, "RPBE": -0.092}], "agreement": {"margin": 0.02, "all methods": {"on_each_member's_sign": {"agree": 8, "disagree": 2}, "on_each_pair's_order": {"agree": 41, "disagree": 3, "too_close_to_tell": 1}}, "PBEsol against r²SCAN": {"on_each_member's_sign": {"agree": 9, "disagree": 1}, "on_each_pair's_order": {"agree": 42, "disagree": 0, "too_close_to_tell": 3}, "mean_difference": -0.0349, "mean_absolute_difference_as_percent_of_the_mean_size": 9.5, "mean_absolute_difference_in_changes_between_members_as_percent_of_their_mean_size": 10.1}, "RPBE against r²SCAN": {"on_each_member's_sign": {"agree": 8, "disagree": 2}, "on_each_pair's_order": {"agree": 41, "disagree": 1, "too_close_to_tell": 3}, "mean_difference": -0.0232, "mean_absolute_difference_as_percent_of_the_mean_size": 12.1, "mean_absolute_difference_in_changes_between_members_as_percent_of_their_mean_size": 12.7}}}]}